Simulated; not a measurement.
{"formula": "Cu6TaNbSe8", "space_group": "F-43m", "property": "point defect", "of": {"defect": "Mg on Cu's site"}, "method": {"name": "r²SCAN supercell at one k-point, searched from several starting structures in PBEsol, corrected for its size, and set against HSE06's band edges", "program": "VASP 6.6.1, with our DFT code for the band edges and the permittivity, and pydefect 0.10.1 for the correction"}, "notes": ["Charges from +1 to −1 were calculated, in a supercell of 64 atoms whose images lie 11.3 Å apart. There, at one mean-value k-point, away from Γ, VASP relaxed ten defect structures with PBEsol, and then, with r²SCAN, the best at each charge that the defect held. A relaxation stops, often at its first step in the second functional, once it is predicted to gain under 4 meV more in the first or 8 meV in the second, and that gain is counted. One that runs out of steps may have up to 50 meV left. The size correction (after Kumagai and Oba) uses a static permittivity of 7.0.", "The remaining notes are on the crystal's structure and ground state.", "r²SCAN puts Cu's and Ag's filled d levels too high, so such a compound's gap is typically 0.6 to 1.1 eV too narrow, and can close."], "caution": "Some of these results are doubtful; see the notes after them.", "values": {"host_band_gap_eV": 2.3, "stable_charges": [1, 0], "further_charges_may_be_stable": true, "transition_levels": [{"charges": "+1/0", "above_valence_band_eV": 1.42, "below_conduction_band_eV": 0.88, "kind": "electron localised at the defect"}], "formation_energy_with_fermi_level_at_valence_band_top_eV": {"+1": 0.33, "0": 1.75, "-1": 4.67}, "formation_energy_with_fermi_level_in_mid_gap_eV": 1.48, "growth_for_these_energies": {"favours_the_defect": "most", "chemical_potentials_from_elements_at_0_K_eV": {"Mg": -2.07, "Cu": 0.0}, "in_equilibrium_with": ["elemental Cu", "solid Cu₃TaSe₄ from the Materials Project", "solid MgSe from the Materials Project", "solid MgNb₃Se₆ (structure by analogy)"]}, "unpaired_electrons": {"+1": 0, "0": 1}, "capture_of_a_carrier": {"charge_before": 0, "captures": "hole", "zero_phonon_line_eV": 1.42, "relaxation_energy_eV": 0.11, "mean_phonon_energy_meV": 32, "huang_rhys_factor": 3.6, "classical_barrier_to_nonradiative_capture_eV": 3.79, "emission_peak_if_radiative_eV": 1.31, "emission_width_at_300_K_eV": 0.19}}, "structure": {"cell": {"a": 11.33}, "sites": [["Cu", "24f", 0.2503, 0, 0], ["Ta", "4a", 0, 0, 0], ["Nb", "4b", 0.5, 0.5, 0.5], ["Se", "16e", 0.1245, 0.1245, 0.1245], ["Se", "16e", 0.6247, 0.6247, 0.6247]], "relaxed_in": "r²SCAN", "starting_structure": "a calculated one from the Materials Project"}, "ground_state": {"method": "r²SCAN", "program": "our DFT code", "energy_above_hull_meV_per_atom": 0, "magnetic_order": "none"}, "notes_on_the_results": {"notes": ["Aligned by the mean electrostatic potential, HSE06's valence-band top lies 0.51 eV below r²SCAN's, and its conduction-band bottom 0.17 eV above r²SCAN's, whose gap is 1.63 eV with the supercell's settings. These values leave out spin–orbit coupling, which narrows the ground state's gap by 0.02 eV. Unless it is said below, a deep level stays put while those edges move, so its depth changes by that edge's shift.", "At the level (+1/0) the electron is localised on a single Nb (one with 4 Se neighbours). Its energy is taken from the orbital that it fills, in the distorted cell with that orbital empty, since r²SCAN would spread it out, and moves with the conduction-band bottom from r²SCAN to HSE06. It isn't known whether the defect can turn negative, since no starting structure put a second electron into the first one's distortion.", "At a charge of +1, it has 4 Se at 2.56 Å, 1 Nb at 2.97 Å and 1 Ta at 2.98 Å, where Cu had 4 Se at 2.45 Å, 1 Nb at 2.83 Å and 1 Ta at 2.84 Å. At a charge of 0 the defect has the localised electron. 58% of its orbital is on one Nb, with 12% in all on two Se nearby. The Nb's 4 bonds to Se, of 2.44 to 2.47 Å, lengthen by between 0.03 and 0.06 Å.", "At a charge of 0 the defect can capture a hole from the valence-band top, which frees 1.42 eV. The atoms then move, by 1.3 amu^½ Å in mass-weighted distance, and give 0.11 eV to phonons, so the emission peaks at 1.31 eV. By the forces that set off that motion, the phonons' mean energy is 32 meV, and so the Huang–Rhys factor is 3.6. That makes the band 0.14 eV wide at half its height in the cold, and 0.19 eV at 300 K. The two states' parabolas cross 3.8 eV up, which is the classical barrier to capture without light. Any error in HSE06's gap passes into these energies. Stiff modes rule the phonons' mean energy, so the Huang–Rhys factor is a lower bound. In our tests in GaN, this method's emission peaks were 0.15 to 0.9 eV too low.", "At a charge of −1 the extra electrons spread widely from each of the search's usual starting structures that settled in PBEsol, whose conduction band lies too low. So four distorted starting structures were relaxed again at a k-point where that band lies 0.29 eV higher. None gave a settled structure with those electrons localised in the gap. A DX centre isn't ruled out.", "At a charge of −1, where it isn't stable, the last carriers may be the band's own, which only so small a cell holds near the defect. Only the nearest neighbours are listed, so longer bonds may be left out."], "on_the_method": {"known_error": "Twenty donors' levels were 0.15 eV from measured ones on average, but the seven deeper than 0.1 eV were 0.4 off and the worst 1.4; formation energies were 0.5 eV off for Schottky and Frenkel pairs, nearly all in halides, and a like calculation of neutral oxygen vacancies was 0.8 eV off."}}, "run_times": {"this_property": ["Our DFT code, r²SCAN single point (16 atoms, 3×3×3 k-mesh): 14 s on 4 vCPUs (AMD EPYC).", "Our DFT code, HSE06 single point with band energies (16 atoms, 3×3×3 k-mesh, bands at 1 k-point): 56 s on 16 vCPUs (AMD EPYC).", "Our DFT code, r²SCAN single point with band energies (16 atoms, 4×4×4 k-mesh, bands at 4 k-points): 25 s on 4 vCPUs (AMD EPYC).", "Our DFT code, r²SCAN DFPT Γ-point phonons, permittivity and Born charges with their ground state (16 atoms, 4×4×4 k-mesh, further k-points of its own for the field's response): 63 s on 16 vCPUs (AMD EPYC).", "pydefect, finite-size charge corrections, 15 runs: 2 to 3 s each on 4 vCPUs, summing to 38 s.", "Its runs, timed or not, include those on the perfect crystal, and any on an element, but not those behind its hull of competing phases."]}}